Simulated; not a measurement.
{"formula": "PaOSeI", "space_group": "R3m", "property": "one free layer's structure and bands, and the energy to peel it off the crystal", "method": {"name": "r²SCAN+rVV10, with HSE06 for the gap that is marked so", "program": "dft", "known_error": "In our tests its exfoliation energies lay within the wide scatter of measurements for three crystals and 35% under the one measurement for a fourth, the gaps of 11 monolayers were on average a fifth narrower than tunnelling spectra give on a substrate (which itself narrows them), and the ionisation energies of three dichalcogenides were within 0.15 eV of the usual values on a substrate, so that with the narrow gaps their affinities came out 0.4 to 0.6 eV too large, while wide-gap BN's ionisation energy was 1.5 eV too small. Those tests were all without HSE06."}, "notes": ["A layer's two faces differ, and the crystal's layers all point one way, so the free layer's energy includes that of the field across it, which the crystal lacks.", "The layer is polar, so its ionisation energies and affinities are for its lower face and then its upper one, by the heights in its structure.", "The layer's other figures leave out spin–orbit coupling.", "The shortest contact between the crystal's layers is Se–I.", "The layer was relaxed with about 14 Å of vacuum between its images, keeping its symmetry, and wasn't tested for distortions or unstable vibrations. Its cell is converged to about 0.3% by its stress, with any steps made between relaxations in fixed cells.", "The space group and the ground state are the bulk crystal's, as are the sizes of the errors in the later notes, though their warnings about the method hold for the layer too.", "The remaining notes are on the crystal's structure and ground state.", "Few compounds of Pa have been made, so a missing competing phase is likelier than usual.", "The ground state's two gaps alone don't show whether spin–orbit coupling has inverted the bands.", "Where empty 5f levels set the gap, that in r²SCAN+rVV10 can be far narrower than a hybrid functional's, and we haven't tested it against measurement.", "With spin–orbit coupling a gap in r²SCAN+rVV10 is usually too narrow, unless the bands are inverted, so it needn't be nearer the real one than the gap without."], "caution": "Some of these results are doubtful; see the notes after them.", "values": {"exfoliation_energy_meV_per_Å2": 20.0, "exfoliation_energy_meV_per_atom": 65, "layer_band_gap_eV": 1.02, "layer_gap_is_direct": false, "layer_least_direct_gap_eV": 1.14, "layer_valence_top_at": "Γ", "layer_conduction_bottom_at": "a point 0.5 of the way from Γ to K", "layer_band_gap_hse06_eV": 1.71, "layer_band_gap_with_spin_orbit_eV": 0.52, "layer_ionisation_energy_eV": [5.72, 6.13], "layer_electron_affinity_eV": [4.69, 5.11], "layer_step_in_vacuum_level_eV": 0.42, "layer_magnetic_order": "none", "layer_thickness_between_outermost_nuclei_Å": 4.25, "layer_strain_when_freed_percent": 0.0, "layer_spacing_in_the_crystal_Å": 7.45, "shortest_contact_between_layers_Å": 3.9}, "structure": {"free_layer": {"layer_group_in_its_standard_setting": "p3m1", "cell": {"a": 3.88, "b": 3.88, "gamma": 120.0}, "columns": ["element", "x", "y", "height_Å"], "atoms": [["Pa", 0.3333, 0.6667, 0.324], ["O", 0.6667, 0.3333, 0.137], ["Se", 0.0, 0.0, 2.127], ["I", 0.0, 0.0, -2.127]], "relaxed_in": "r²SCAN+rVV10"}, "bulk_crystal": {"cell": {"a": 3.88, "c": 22.337}, "sites": [["Pa", "3a", 0, 0, 0], ["O", "3a", 0, 0, 0.3254], ["Se", "3a", 0, 0, 0.7478], ["I", "3a", 0, 0, 0.5575]], "relaxed_in": "r²SCAN+rVV10", "starting_structure": "a calculated one from the Alexandria database"}}, "ground_state": {"method": "r²SCAN+rVV10", "program": "dft", "energy_above_hull_meV_per_atom": 0, "magnetic_order": "none"}, "notes_on_the_results": {"notes": ["Where the edges lie is less sure than the gap, since other valleys may come close.", "In HSE06, by the DFT code, at the same positions and without spin–orbit coupling or a dipole correction, the layer's gap is 1.71 eV, direct or nearly so. Spin–orbit coupling, which is left out, may narrow this gap, as it does those of UO₃'s forms by 0.4 to 1.0 eV (Wei et al., 2025). Without it, HSE06's gaps for four of those are 0.3 to 1.3 eV wider than the measured ones. The crystal's gap in HSE06 is 1.58 eV.", "In the DFT code's r²SCAN+rVV10, with no dipole correction, the layer's gap is 0.52 eV with spin–orbit coupling and 1.02 eV without. The gaps alone don't show whether it has inverted the bands."]}, "run_times": {"this_property": ["r²SCAN+rVV10 single point, 7 runs (4 atoms): from 10 s (64 k-points, cell with vacuum) to 46 s (320 k-points) on 4 vCPUs (Intel Xeon), summing to 2.3 min.", "r²SCAN+rVV10 relaxation in a fixed cell, 2 runs (4 atoms, 64 k-points, cell with vacuum): 16 s (4 steps) and 18 s (5 steps) on 4 vCPUs (Intel Xeon).", "r²SCAN+rVV10 single point with band energies, 4 runs (4 atoms, 36 k-points, cell with vacuum): from 22 s (bands at 39 k-points) to 39 s (bands at 56 k-points) on 4 vCPUs (Intel Xeon), summing to 1.9 min.", "HSE06 single point with band energies, 2 runs (4 atoms, bands at 3 k-points): 38 s (196 k-points) and 86 s (98 k-points, cell with vacuum) on 16 vCPUs.", "r²SCAN+rVV10+SOC single point with band energies (4 atoms, 36 k-points, bands at 10 k-points, cell with vacuum): 30 s on 4 vCPUs (Intel Xeon).", "r²SCAN+rVV10+SOC single point with band energies (4 atoms, 36 k-points, with a search for the band edges over many further k-points, cell with vacuum): 7 s on 16 vCPUs (Intel Xeon).", "Together these used 56 vCPU-minutes."]}}